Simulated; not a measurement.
{"formula": "BiIrS", "space_group": "P2_13", "property": "point defect", "of": {"defect": "P on S's site"}, "method": {"name": "r²SCAN supercell at one k-point, searched from several starting structures in PBEsol, corrected for its size, and set against HSE06's band edges", "program": "VASP 6.6.1, with our DFT code for the band edges and the permittivity, and pydefect 0.10.1 for the correction", "known_error": "Twenty-four acceptors' levels were 0.26 eV from measured ones on average, and mostly too deep; formation energies were 0.5 eV off for Schottky and Frenkel pairs, nearly all in halides, and a like calculation of neutral oxygen vacancies was 0.8 eV off."}, "notes": ["Charges from +1 to −1 were calculated, in a supercell of 48 atoms whose images lie 10.7 Å apart. There, at one mean-value k-point, away from Γ, VASP relaxed six defect structures with PBEsol, and then, with r²SCAN, the best at each charge that the defect held. A relaxation stops, often at its first step in the second functional, once it is predicted to gain under 4 meV more in the first or 8 meV in the second, and that gain is counted. One that runs out of steps may have up to 50 meV left. The size correction (after Kumagai and Oba) uses a static permittivity of 26.", "This method has missed carriers that trap themselves on low-spin Co in its oxides, so it may miss one on Ir here, and a level near a band edge may in truth be deeper.", "The remaining notes are on the crystal's structure and ground state.", "Without spin–orbit coupling, the gap in r²SCAN of a compound of Pb, Bi or Po can be far wider than the real one, as it is in PbTe and Bi₂Te₃.", "With spin–orbit coupling a gap in r²SCAN is usually too narrow, so it needn't be nearer the real one than the gap without."], "caution": "Some of these results are doubtful; see the notes after them.", "structure": {"cell": {"a": 6.185}, "sites": [["Bi", "4a", 0.3711, 0.3711, 0.3711], ["Ir", "4a", 0.0217, 0.0217, 0.0217], ["S", "4a", 0.6175, 0.6175, 0.6175]], "relaxed_in": "r²SCAN", "starting_structure": "a calculated one from the Materials Project"}, "values": {"host_band_gap_eV": 1.4, "stable_charges": [0, -1], "transition_levels": [{"charges": "0/-1", "above_valence_band_eV": 0.01, "below_conduction_band_eV": 1.39, "kind": "probably a shallow acceptor"}], "formation_energy_with_fermi_level_at_valence_band_top_eV": {"0": 1.69, "-1": 1.71}, "formation_energy_with_fermi_level_in_mid_gap_eV": 1.0, "growth_for_these_energies": {"favours_the_defect": "most", "chemical_potentials_from_elements_at_0_K_eV": {"P": -1.63, "S": -0.86}, "in_equilibrium_with": ["solid IrBi₂ from the Materials Project", "solid IrPS (structure by analogy)"]}, "unpaired_electrons": {"0": 1, "-1": 0}}, "ground_state": {"method": "r²SCAN", "program": "our DFT code", "energy_above_hull_meV_per_atom": 0, "magnetic_order": "none"}, "notes_on_the_results": {"notes": ["Aligned by the mean electrostatic potential, HSE06's valence-band top lies 0.31 eV below r²SCAN's, and its conduction-band bottom 0.14 eV above r²SCAN's, whose gap is 0.94 eV with the supercell's settings. These values leave out spin–orbit coupling, which narrows the ground state's gap by 0.18 eV. Unless it is said below, a deep level stays put while those edges move, so its depth changes by that edge's shift.", "At a charge of 0 the hole has a wide orbital made of the band's own states, so that hole's energy is counted from the valence-band top, and moves with it from r²SCAN to HSE06.", "At a charge of −1, it has 3 Ir at 2.42 Å and 1 Bi at 2.62 Å, where S had 3 Ir at 2.46 Å and 1 Bi at 2.64 Å. At a charge of 0, with one unpaired electron and 52% of the atoms' spin on five Ir, two Bi and one P, it has 3 Ir at 2.40 Å and 1 Bi at 2.67 Å, where S had 3 Ir at 2.46 Å and 1 Bi at 2.64 Å.", "With the Fermi level at the valence-band top, the formation energy is 1.76 eV at a charge of +1. By these runs that charge is never stable, and in a larger cell the defect may not keep it.", "The level (0/−1) is probably shallow, since nearly all of its depth is the correction for the cell's size. Only the nearest neighbours are listed, so longer bonds may be left out."]}, "run_times": {"this_property": ["Our DFT code, r²SCAN single point (12 atoms, 54 k-points): 10 s on 4 vCPUs (AMD EPYC).", "Our DFT code, HSE06 single point with band energies (12 atoms, 54 k-points, bands at 4 k-points): 89 s on 16 vCPUs (AMD EPYC).", "Our DFT code, r²SCAN single point with band energies (12 atoms, 5×5×5 k-mesh, bands at 4 k-points): 10 s on 4 vCPUs (AMD EPYC).", "Our DFT code, r²SCAN DFPT Γ-point phonons, permittivity and Born charges with their ground state (12 atoms, 5×5×5 k-mesh, further k-points of its own for the field's response): 46 s on 16 vCPUs (AMD EPYC).", "pydefect, finite-size charge corrections, 6 runs: 2 to 3 s each on 4 vCPUs (Intel Xeon), summing to 13 s.", "Its runs, timed or not, include those on the perfect crystal, and any on an element, but not those behind its hull of competing phases."]}}